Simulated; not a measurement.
{"formula": "GdFeON", "space_group": "Pca2_1", "property": "electric field gradients and quadrupole couplings", "method": {"name": "r²SCAN", "program": "dft", "known_error": "In our tests on 74 crystals, none a known magnet or with a U, 83 quadrupole couplings lay typically 10% from the measured ones, but small ones can be far off, and in four salts with nearly degenerate d orbitals Fe's Mössbauer splittings were mostly 1.6 to 3 times too large."}, "notes": ["The gradients are for atoms at rest. Vzz is the tensor's principal value of largest size. A coupling is the size of eQVzz/h, for the isotope's tabulated quadrupole moment Q (Stone, IAEA, INDC(NDS)-0833, 2021).", "Spin–orbit coupling is left out, which can move the gradients at and beside Gd. In our tests it moved some heavy elements' by next to nothing, and Bi's in Bi₂Se₃ by over half.", "The gradient at Gd is less sure than the known error says: in our tests on three metals, Gd's was 0.4 to 1.6 times the measured one.", "The gradients are those of the magnetic state, whose order, uneven filling of the orbitals or slight distortion can give a site a gradient or an asymmetry that the structure's symmetry forbids. Where it makes a site's atoms differ, the largest is given. An NQR line leaves out the hyperfine field of that order, which would split it.", "The remaining notes are on the crystal's structure and ground state.", "r²SCAN can choose the wrong magnetic order, or give one to a crystal that really has none."], "caution": "Some of these results are doubtful; see the notes after them.", "values": {"sites": {"Gd": {"Vzz_1e21_V_per_m2": -15.5, "asymmetry": 0.53, "isotope": "155Gd", "quadrupole_coupling_size_MHz": 475, "highest_NQR_line_MHz": 248}, "Fe": {"Vzz_1e21_V_per_m2": 6.61, "asymmetry": 0.98}, "O": {"Vzz_1e21_V_per_m2": 1.23, "asymmetry": 0.4, "isotope": "17O", "quadrupole_coupling_size_MHz": 0.764, "highest_NQR_line_MHz": 0.222}, "N": {"Vzz_1e21_V_per_m2": -0.93, "asymmetry": 0.5, "Vzz_axis": "towards a neighbouring Fe", "isotope": "14N", "quadrupole_coupling_size_MHz": 0.46, "highest_NQR_line_MHz": 0.403}}}, "structure": {"cell": {"a": 5.567, "b": 7.725, "c": 5.453}, "sites": [["Gd", "4a", 0.0239, 0.1467, 0], ["Fe", "4a", 0.0993, 0.468, 0.3835], ["O", "4a", 0.2503, 0.9815, 0.7559], ["N", "4a", 0.1196, 0.3871, 0.718]], "relaxed_in": "r²SCAN", "starting_structure": "a calculated one from the Open Quantum Materials Database"}, "ground_state": {"method": "r²SCAN", "program": "dft", "energy_above_hull_meV_per_atom": 93, "magnetic_order": "antiferromagnetic", "kind_of_order_is_decided_in_this_method": false}, "notes_on_the_results": {"notes": ["By Löwdin's projections, N's p orbital along the axis of Vzz holds 1.48 electrons, and the two across it 1.46 each on average. These counts move charge from anions to cations, so they compare only between sites with like neighbours, and to about 0.03 electron. In our tests an imbalance of under 0.2 electron followed the gradient poorly.", "Where the asymmetry is near 1, Vzz's sign and axis say little.", "The remaining notes are on the crystal's structure and ground state.", "The magnetic order is undecided, since the lowest states are too close to rank with confidence.", "The gap depends on the order: in r²SCAN and on the same k-points, another state, with a net moment of 3.5 μB per formula unit, has a gap that is 0.17 eV narrower.", "A non-collinear magnetic order, of which none was calculated, is likely to be lower.", "Without a U, the gap in r²SCAN of a compound with moments on an open d shell can be several times too narrow."]}, "run_times": {"this_property": ["r²SCAN single point with electric field gradients (16 atoms, 192 k-points, spin-polarised): 1.9 min on 16 vCPUs (Intel Xeon).", "r²SCAN single point (16 atoms, 192 k-points, spin-polarised): 1.8 min on 16 vCPUs (Intel Xeon).", "Together these used 59 vCPU-minutes."]}}